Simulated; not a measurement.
{"formula": "BaRhSnGe", "space_group": "P4/nmm", "property": "Mössbauer parameters", "of": {"nucleus": "119Sn"}, "method": {"name": "r²SCAN", "program": "dft", "known_error": "In our tests its isomer shifts missed 27 measured ones by 0.12 mm/s on average, and its splittings were typically a quarter off, and too large for tin(II)."}, "notes": ["The parameters are for atoms at rest. Velocities are for the γ ray of 23.87 keV. The splitting has the sign of eQVzz, for the excited level's tabulated quadrupole moment Q of −132 mb (Stone, IAEA, INDC(NDS)-0833, 2021).", "The isomer shift is against CaSnO₃ or SnO₂, from the density at the nucleus by a straight line that is fitted to the measured shifts of 27 sites. How well it ranks similar crystals hasn't been tested.", "Spin–orbit coupling is left out, which can move the gradients at and beside Sn. In our tests it moved some heavy elements' by next to nothing, and Bi's in Bi₂Se₃ by over half."], "structure": {"origin_choice": 2, "cell": {"a": 4.218, "c": 12.196}, "sites": [["Ba", "2c", 0.25, 0.25, 0.2431], ["Rh", "2a", 0.75, 0.25, 0], ["Sn", "2b", 0.75, 0.25, 0.5], ["Ge", "2c", 0.25, 0.25, 0.8981]], "relaxed_in": "r²SCAN", "starting_structure": "a calculated one from the Alexandria database"}, "values": {"sites": {"Sn": {"isomer_shift_mm_per_s": 2.29, "quadrupole_splitting_mm_per_s": 0.97, "Vzz_1e21_V_per_m2": -11.7, "asymmetry": 0, "Vzz_axis": "along c"}}}, "ground_state": {"method": "r²SCAN", "program": "dft", "energy_above_hull_meV_per_atom": 104, "magnetic_order": "none"}, "notes_on_the_results": {"notes": ["At Sn, a coarser mesh of k-points changes the quadrupole splitting by 0.15 mm/s.", "By Löwdin's projections, Sn's valence shell holds 1.46 s and 2.66 p electrons, of which the p orbital along the axis of Vzz holds 1.05 electrons, and the two across it 0.80 each on average. These counts move charge from anions to cations, so they compare only between sites with like neighbours, and to about 0.03 electron. In our tests such counts followed large changes of a gradient, but not always those of about 10%. In a few test crystals an s electron was worth about +3.6 mm/s of shift, and a p electron −0.4."]}, "run_times": {"this_property": ["r²SCAN single point with electric field gradients (8 atoms, 1,960 k-points): 21 s on 16 vCPUs (Intel Xeon).", "r²SCAN single point with electric field gradients (8 atoms, 864 k-points): 30 s on 4 vCPUs (Intel Xeon).", "r²SCAN single point (8 atoms, 392 k-points): 32 s on 4 vCPUs (Intel Xeon).", "Together these used 9.7 vCPU-minutes."]}}